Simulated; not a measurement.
{"material": "amorphous Si₇₄Zr₂₁Al₅ oxide", "family": "silicate glasses and oxynitrides", "design": {"base": "Si", "second": "Zr", "second_percent": 21, "third": "Al", "third_percent": 5, "fourth": null, "fourth_percent": 0, "nitrogen": 0}, "nominal_atomic_percent": {"Al": 1.68, "O": 66.39, "Si": 24.87, "Zr": 7.06}, "method": "One cell of this glass, which learned potentials quenched from the melt and DFT then relaxed. One cell's values scatter about the glass's. Springs kept the hot anions from pairing. So fast a quench leaves more disorder than a real glass has, and the composition may really crystallise or unmix. VASP then calculated the cells in r²SCAN+rVV10 at one k-point, without spin. A cell counts as relaxed if no force is over 0.15 eV/Å. A learned potential proposes how the ions follow a strain or a field, and directions in which it slides are pinned. That can leave one cell's modulus a fifth too high. The moduli are Voigt's averages, an upper bound. Neighbours are counted within 1.32 times the cation's usual distance to its three nearest anions, and their means are over the cations. The mean bond length averages each kind of bond's median. The formation energy is from the elements' crystals and molecules, whose runs had their own cutoff and k-meshes, with no correction. The electrons' responses are plain r²SCAN's. The spectrum is of independent electrons on a finer mesh, with the empty bands raised by HSE06's shift. Tauc's line is fitted where α is 30,000 to 200,000 per cm, and no gap is given where it ends well below the cells' lowest transitions. The index is at 633 nm, from ε∞ in a finite field, with that spectrum's dispersion.", "check_against_measurements": {"summary": "Against measurements on dense films and bulk glasses of oxides and oxynitrides, this method's mean error, and its root-mean-square error in a change, were: density 1% low and 5% (45 cases); Young's modulus 18% low and 21% (29 cases); index 1% high and 3% (34 cases); dielectric constant κ 3% low and 37% (76 cases); Tauc gap 13% low and 23% (31 cases, and 1 with no value). Over amorphous materials of all sorts, they were 1% high and 2% for 50 bond lengths, and 1% high and 13% for 53 coordination numbers. No formation energy or thermal conductivity was compared.", "properties": {"density": {"bar": "met", "least_change_taken_as_resolved": "12%"}, "Young's modulus": {"bar": "missed, with an error in a change of 21% (23% among films), against a bar of 11% and 64% for predicting no change", "least_change_taken_as_resolved": "26%"}, "refractive index": {"bar": "missed, with an error in a change of 4.1% among films, against a bar of 3.5% and 19% for predicting no change", "least_change_taken_as_resolved": "7%"}, "dielectric constant κ": {"bar": "missed, with an error in a change of 37% (45% among films), against a bar of 15% and 90% for predicting no change", "least_change_taken_as_resolved": "57%"}, "Tauc gap": {"bar": "missed, with an error in a change of 23%, against a bar of 9% and 39% for predicting no change", "least_change_taken_as_resolved": "26%"}, "mean bond length": {"bar": "missed, with an error in a change of 2.7% among films, against a bar of 2% and 22% for predicting no change", "least_change_taken_as_resolved": "4%"}, "mean coordination number": {"bar": "missed, with an error in a change of 13% (15% among films), against a bar of 10% and 69% for predicting no change", "least_change_taken_as_resolved": "17%"}}}, "atoms_in_the_cell": {"Al": 2, "O": 67, "Si": 25, "Zr": 7}, "density_g_per_cm3": 2.886, "youngs_modulus_gpa": 77.16, "mean_coordination": 4.294, "mean_bond_length_angstrom": 1.736, "formation_energy_ev_per_atom": -3.098, "static_dielectric_constant": 6.0, "refractive_index": 1.617, "tauc_gap_ev": 5.83, "bulk_modulus_gpa": 48.728, "shear_modulus_gpa": 31.211, "electronic_dielectric_constant": 2.57, "hse06_gap_between_levels_at_gamma_ev": 5.927, "failures": [], "structure_from_the_learned_potential": {"cubic_cell_side_angstrom": 11.253, "positions_angstrom": {"Al": [[1.8, 8.625, 1.441], [4.586, 8.507, 5.456]], "O": [[3.632, 1.864, 5.915], [2.9, 7.856, 9.165], [2.855, 10.436, 8.812], [8.65, 8.607, 4.141], [3.062, 7.553, 1.971], [5.114, 3.053, 7.788], [3.378, 9.018, 4.345], [6.953, 0.155, 8.888], [7.099, 2.14, 4.914], [3.636, 6.203, 11.035], [1.778, 0.642, 10.818], [4.062, 8.946, 7.031], [9.922, 10.295, 0.421], [0.57, 9.761, 9.775], [6.163, 3.895, 3.103], [1.507, 6.711, 5.701], [10.133, 6.072, 0.422], [5.283, 5.981, 1.795], [1.655, 9.985, 2.508], [2.789, 9.607, 0.098], [9.211, 10.233, 7.92], [8.003, 6.134, 10.178], [9.76, 1.632, 0.819], [9.641, 0.033, 2.857], [8.38, 1.435, 7.204], [0.952, 5.355, 1.91], [0.741, 9.08, 4.737], [8.55, 8.029, 1.019], [4.754, 4.262, 5.513], [4.706, 0.279, 4.193], [4.597, 10.692, 1.737], [1.472, 3.009, 0.542], [6.754, 10.145, 3.132], [10.469, 7.889, 6.546], [5.365, 4.354, 10.003], [4.483, 3.512, 1.085], [7.967, 10.928, 5.332], [9.725, 7.941, 9.852], [5.075, 8.314, 0.537], [1.295, 7.263, 11.233], [10.039, 4.867, 8.965], [5.844, 1.885, 10.674], [7.515, 4.179, 8.497], [11.065, 3.734, 6.569], [0.949, 2.528, 9.207], [9.688, 1.804, 5.042], [2.682, 4.155, 6.845], [2.906, 2.064, 3.3], [11.115, 2.493, 2.921], [6.317, 8.8, 5.36], [9.377, 0.85, 9.649], [5.145, 10.594, 10.485], [2.144, 0.041, 4.793], [3.405, 2.581, 10.107], [4.398, 6.704, 5.423], [1.202, 4.194, 4.344], [5.545, 5.618, 7.593], [6.929, 5.925, 5.272], [8.483, 6.446, 7.516], [3.485, 4.695, 3.154], [7.584, 0.111, 0.162], [0.066, 7.983, 1.889], [9.625, 5.435, 4.693], [6.291, 1.388, 2.459], [1.35, 8.834, 7.33], [1.684, 5.54, 9.25], [8.565, 2.675, 2.838]], "Si": [[2.037, 9.847, 4.06], [8.301, 1.241, 5.602], [9.193, 0.408, 11.199], [0.258, 6.501, 1.096], [9.007, 7.081, 11.039], [4.262, 6.996, 1.065], [3.326, 1.102, 4.507], [4.885, 4.499, 2.319], [1.87, 2.218, 10.479], [5.913, 4.304, 8.495], [5.539, 5.669, 5.964], [8.543, 5.425, 8.778], [7.413, 9.632, 4.538], [5.59, 11.25, 2.877], [4.458, 9.789, 0.424], [8.482, 0.355, 8.384], [9.8, 1.611, 2.449], [2.397, 6.653, 10.111], [4.024, 3.235, 6.617], [7.021, 2.543, 3.332], [2.875, 9.009, 8.033], [0.728, 8.075, 5.978], [6.369, 0.395, 10.371], [4.766, 3.078, 10.801], [1.942, 10.478, 10.142]], "Zr": [[10.511, 3.628, 4.74], [10.551, 8.943, 8.465], [2.701, 5.274, 5.067], [8.68, 6.842, 5.572], [1.718, 3.464, 2.424], [9.659, 9.335, 2.113], [0.516, 4.194, 8.309]]}}, "structure_relaxed_by_dft": {"cubic_cell_side_angstrom": 11.238, "positions_angstrom": {"Al": [[1.794, 8.612, 1.426], [4.573, 8.486, 5.432]], "O": [[3.615, 1.845, 5.929], [2.894, 7.861, 9.151], [2.84, 10.441, 8.791], [8.646, 8.614, 4.13], [3.067, 7.558, 1.962], [5.115, 3.044, 7.795], [3.367, 8.997, 4.318], [6.936, 0.19, 8.873], [7.091, 2.151, 4.907], [3.642, 6.203, 11.015], [1.78, 0.646, 10.818], [4.045, 8.938, 7.0], [9.92, 10.263, 0.424], [0.556, 9.756, 9.764], [6.158, 3.897, 3.101], [1.508, 6.697, 5.709], [10.121, 6.04, 0.438], [5.288, 5.988, 1.799], [1.631, 9.978, 2.488], [2.78, 9.594, 0.087], [9.164, 10.199, 7.9], [7.991, 6.12, 10.174], [9.756, 1.626, 0.809], [9.621, 0.037, 2.856], [8.388, 1.438, 7.19], [0.969, 5.342, 1.927], [0.727, 9.054, 4.713], [8.552, 8.005, 1.051], [4.735, 4.242, 5.525], [4.706, 0.27, 4.208], [4.567, 10.688, 1.737], [1.458, 3.027, 0.526], [6.73, 10.125, 3.114], [10.449, 7.873, 6.535], [5.364, 4.361, 10.005], [4.455, 3.522, 1.095], [7.939, 10.92, 5.321], [9.728, 7.914, 9.86], [5.082, 8.319, 0.531], [1.292, 7.247, 11.216], [10.047, 4.873, 8.957], [5.846, 1.899, 10.692], [7.516, 4.167, 8.487], [11.028, 3.747, 6.547], [0.953, 2.508, 9.171], [9.68, 1.799, 5.012], [2.662, 4.13, 6.858], [2.917, 2.052, 3.305], [11.112, 2.49, 2.906], [6.306, 8.771, 5.334], [9.379, 0.828, 9.632], [5.125, 10.603, 10.468], [2.133, 0.026, 4.793], [3.405, 2.58, 10.097], [4.394, 6.688, 5.412], [1.207, 4.175, 4.341], [5.529, 5.611, 7.591], [6.927, 5.886, 5.267], [8.474, 6.443, 7.509], [3.489, 4.697, 3.168], [7.579, 0.1, 0.157], [0.08, 7.956, 1.895], [9.632, 5.467, 4.662], [6.277, 1.387, 2.458], [1.341, 8.83, 7.314], [1.699, 5.532, 9.226], [8.556, 2.678, 2.821]], "Si": [[2.023, 9.828, 4.039], [8.295, 1.244, 5.588], [9.191, 0.391, 11.184], [0.265, 6.476, 1.101], [8.998, 7.058, 11.046], [4.269, 7.001, 1.059], [3.322, 1.088, 4.519], [4.882, 4.508, 2.324], [1.865, 2.22, 10.459], [5.914, 4.302, 8.496], [5.531, 5.651, 5.961], [8.542, 5.42, 8.772], [7.396, 9.626, 4.521], [5.569, 11.236, 2.874], [4.443, 9.788, 0.418], [8.468, 0.355, 8.368], [9.793, 1.611, 2.44], [2.399, 6.652, 10.092], [4.011, 3.211, 6.635], [7.014, 2.545, 3.323], [2.867, 9.011, 8.014], [0.722, 8.062, 5.967], [6.359, 0.41, 10.361], [4.76, 3.085, 10.798], [1.93, 10.473, 10.125]], "Zr": [[10.49, 3.638, 4.715], [10.522, 8.927, 8.46], [2.694, 5.256, 5.071], [8.663, 6.848, 5.557], [1.728, 3.448, 2.416], [9.668, 9.314, 2.132], [0.532, 4.185, 8.281]]}}, "run_times": ["melt and quench on the learned potential PET-MAD-S 1.6 (with VASP's single points, to correct its pressure), 6 runs (99 to 101 atoms): 2,948 to 5,961 s each on 4 vCPUs (AMD EPYC, Intel Xeon).", "r²SCAN+rVV10 relaxation in VASP, 6 runs (99 to 101 atoms): 197 to 680 s each on 16 vCPUs (AMD EPYC, Intel Xeon).", "r²SCAN response to a field in VASP, 4 runs (101 atoms): 1,303 to 1,654 s each on 16 vCPUs (AMD EPYC).", "r²SCAN+rVV10 force constants in VASP, 4 runs (101 atoms): 599 to 867 s each on 16 vCPUs (AMD EPYC).", "r²SCAN+rVV10 elastic constants in VASP, 6 runs (99 to 101 atoms): 621 to 1,142 s each on 16 vCPUs (AMD EPYC, Intel Xeon).", "HSE06 levels in VASP, 4 runs (101 atoms): 150 to 219 s each on 16 vCPUs (AMD EPYC, Intel Xeon).", "r²SCAN optical spectrum in VASP, 4 runs (101 atoms): 652 to 1,041 s each on 16 vCPUs (AMD EPYC)."]}